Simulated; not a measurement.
{"formula": "CuZnPtO4", "space_group": "Imma", "property": "a calculation that gave no result", "of": {"calculation": "magnetocrystalline anisotropy", "settings": {"functional": "r2SCAN", "self-consistent": false}}, "method": {"name": "magnetocrystalline anisotropy, for the crystal as relaxed in r²SCAN+U (U = 3 eV on Cu)", "program": "dft"}, "notes": ["The remaining notes are on the crystal's structure and ground state.", "In our tests on ten oxides and oxychlorides of divalent Cu, the gap in r²SCAN with a U missed measured ones by 0.4 eV on average, and was from 1.0 too narrow to 0.4 too wide.", "r²SCAN+U can choose the wrong magnetic order, or give one to a crystal that really has none.", "Where Cu is beyond divalent, the gap and the moments can be false: r²SCAN with a U gave both to LaCuO₃, whose films are paramagnetic metals (Wang et al., arXiv:2504.07369, 2025)."], "structure": {"cell": {"a": 5.705, "b": 6.059, "c": 8.983}, "sites": [["Cu", "4c", 0.25, 0.25, 0.25], ["Zn", "4e", 0, 0.25, 0.6592], ["Pt", "4a", 0, 0, 0], ["O", "8h", 0, 0.0276, 0.2243], ["O", "8i", 0.2331, 0.25, 0.9839]], "relaxed_in": "r²SCAN+U (U = 3 eV on Cu)", "starting_structure": "a calculated one from the Alexandria database"}, "ground_state": {"method": "r²SCAN+U", "program": "dft", "energy_above_hull_meV_per_atom": 0, "magnetic_order": "antiferromagnetic"}, "notes_on_the_results": {"notes": ["The anisotropy is not settled, since the spins' response to spin–orbit coupling comes out unstable. An unstable response may be the method's fault, or the calculated collinear order may be no minimum."]}, "run_times": {"this_calculation": ["r²SCAN single point with force-theorem magnetic anisotropy, stopped by an error, 3 runs (28 atoms, 30 k-points, spin-polarised): 76 s to 1.9 min each on 16 vCPUs (AMD EPYC), summing to 4.7 min."]}}